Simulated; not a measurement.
{"formula": "Y2Pt4GaGe3", "space_group": "P-4m2", "property": "relaxed structure and formation energy", "method": {"name": "r²SCAN", "program": "our DFT code", "known_error": "On alloys and other crystals with few anions or none in our tests, it missed measured formation enthalpies by 0.05 eV per atom and volumes by 1.5% on average. Its competing phases and elements may have used any of our builds. Put on one zero, their energies agreed within 0.13 meV per atom in nine of ten, but about one magnetic run in fifty ended in another state."}, "notes": ["A learned potential took the relaxation's first steps, and DFT finished it. No distortion of lower symmetry was looked for, except any that an order of spins or orbitals brings, so the crystal may be unstable against one.", "The values with spin–orbit coupling rest on a further run, with no atom moved. All the others leave it out. In our tests on six compounds, our DFT code and VASP differed by 0.01 eV per atom on average in the coupling's effect on the formation energy.", "The hull is built from a list of measured and predicted phases of these elements, in the same method. Most of those were relaxed by a learned potential and then loosely by DFT, which in a few left the potential's cell as it was.", "In our tests the cohesive energies of 22 transition metals missed by 0.4 eV per atom on average, and a compound carries its elements' errors in proportion.", "The states at the Fermi level are averaged over about 0.1 eV.", "A label such as Pt1 counts that element's sites, in the structure's order.", "The formation energy is relative to hcp Y (ferromagnetic in r²SCAN, unlike the real metal; the moments lower that metal by about 40 meV per Y atom), fcc Pt, α-Ga and diamond Ge.", "Our list of phases has no other structure of this formula, so none was compared."], "structure": {"cell": {"a": 4.238, "c": 10.217}, "sites": [["Y", "2g", 0, 0.5, 0.2506], ["Pt", "1a", 0, 0, 0], ["Pt", "1b", 0.5, 0.5, 0], ["Pt", "2g", 0, 0.5, 0.6312], ["Ga", "1c", 0.5, 0.5, 0.5], ["Ge", "1d", 0, 0, 0.5], ["Ge", "2g", 0, 0.5, 0.8667]], "relaxed_in": "r²SCAN", "before_relaxation": {"source": "a calculated one from the Alexandria database", "space_group": "P-4m2", "cell": {"a": 4.286, "c": 10.231}, "sites": [["Y", "2g", 0, 0.5, 0.2522], ["Pt", "1a", 0, 0, 0], ["Pt", "1b", 0.5, 0.5, 0], ["Pt", "2g", 0, 0.5, 0.6316], ["Ga", "1c", 0.5, 0.5, 0.5], ["Ge", "1d", 0, 0, 0.5], ["Ge", "2g", 0, 0.5, 0.8682]]}}, "values": {"formation_energy_eV_per_atom": -0.983, "energy_above_hull_meV_per_atom": 4, "cohesive_energy_eV_per_atom": 5.53, "band_gap_eV": 0.0, "states_at_fermi_level_per_eV_per_atom": 0.49, "unenhanced_sommerfeld_coefficient_mJ_per_K2_per_mol_of_atoms": 1.15, "density_g_per_cm3": 11.27, "volume_Å3_per_atom": 18.35, "magnetic_order": "none", "formation_energy_with_spin_orbit_eV_per_atom": -0.967, "band_gap_with_spin_orbit_eV": 0.0, "states_at_fermi_level_with_spin_orbit_per_eV_per_atom": 0.48, "dimensions_of_bonding": 3, "is_polar": false, "nearest_neighbours_Å": {"Pt–Ge": 2.41, "Pt–Ga": 2.51, "Y–Ge": 3.23}, "neighbours": {"Y": "6 Ge (4 at 3.23 and 2 at 3.31 Å), 8 Pt (4 at 3.23 and 4 at 3.32 Å) and 2 Ga at 3.31 Å [1 more Ge at 3.92 Å]", "Pt1 and Pt2": "4 Ge at 2.52 Å, 4 Pt at 3.00 Å and 4 Y at 3.32 Å", "Pt3": "3 Ge (1 at 2.41 and 2 at 2.51 Å), 2 Ga at 2.51 Å and 4 Y at 3.23 Å", "Ga": "4 Pt at 2.51 Å, 4 Ge at 3.00 Å and 4 Y at 3.31 Å [distorted cuboctahedron]", "Ge1": "4 Pt at 2.51 Å, 4 Ga at 3.00 Å and 4 Y at 3.31 Å [distorted cuboctahedron]", "Ge2": "5 Pt (1 at 2.41 and 4 at 2.52 Å) and 4 Y at 3.23 Å"}, "lowest_mixture_of_other_formulas": [{"formula": "YPt2Ge2", "space_group": "P2_1/c", "share_of_atoms": 0.5, "formation_energy_eV_per_atom": -0.951, "structure_is_by_analogy": true}, {"formula": "YPtGe", "space_group": "Pmmn", "share_of_atoms": 0.3, "formation_energy_eV_per_atom": -1.237, "structure_is_by_analogy": true}, {"formula": "PtGa", "space_group": "P6_3/mmc", "share_of_atoms": 0.2, "formation_energy_eV_per_atom": -0.708, "structure_is_from": "Alexandria"}], "energy_above_that_mixture_meV_per_atom": 4}, "notes_on_the_results": {"notes": ["No lower state came from starting with parallel or opposed spins."]}, "run_times": {"relaxation_and_ground_state": ["The learned potential PET-MAD, first guess at the structure, which DFT may not use (10 atoms): 22 s on 4 vCPUs (AMD EPYC).", "Our DFT code, r²SCAN single point, 9 runs (10 atoms): from 12 s (216 k-points, light settings) to 28 s (64 k-points, spin-polarised) on 4 vCPUs (AMD EPYC), summing to 3.0 min.", "Our DFT code, r²SCAN single point, 3 runs (20 atoms, spin-polarised, light settings): from 22 s (98 k-points) to 31 s (128 k-points) on 16 vCPUs (AMD EPYC), summing to 75 s.", "Our DFT code, r²SCAN relaxation (10 atoms, 200 k-points, 6 steps): 31 s on 4 vCPUs (AMD EPYC).", "Our DFT code, r²SCAN relaxation (10 atoms, 486 k-points, 5 steps): 17 s on 16 vCPUs (AMD EPYC).", "Our DFT code, r²SCAN single point with band energies (10 atoms, 256 k-points, bands at 126 k-points): 13 s on 16 vCPUs (AMD EPYC).", "Our DFT code, r²SCAN single point with density of states (10 atoms, 147 k-points, 1,176-point k-mesh for the density of states): 38 s on 4 vCPUs (AMD EPYC).", "Our DFT code, r²SCAN+SOC single point with density of states (10 atoms, 147 k-points, 1,176-point k-mesh for the density of states): 35 s on 16 vCPUs (AMD EPYC).", "Together these used 55 vCPU-minutes."]}}